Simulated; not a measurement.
{"formula": "Mg8Sn", "space_group": "I4/mmm", "property": "electric field gradients and quadrupole couplings", "method": {"name": "r²SCAN", "program": "dft", "known_error": "In our tests on 74 crystals, 83 quadrupole couplings of various elements lay typically 10% from the measured ones, and within 25% four times in five, though small ones can be far off."}, "notes": ["The gradients are for atoms at rest. Vzz is the tensor's principal value of largest size. A coupling is the size of eQVzz/h, for the isotope's tabulated quadrupole moment Q (Stone, IAEA, INDC(NDS)-0833, 2021). A site's number counts its element's sites in the structure's order.", "Spin–orbit coupling is left out, which can move the gradients at and beside Sn. In our tests it moved some heavy elements' by next to nothing, and Bi's in Bi₂Se₃ by over half."], "caution": "Some of these results are doubtful; see the notes after them.", "structure": {"cell": {"a": 9.582, "c": 4.425}, "sites": [["Mg", "8h", 0.3338, 0.3338, 0], ["Mg", "8i", 0.3334, 0, 0], ["Sn", "2a", 0, 0, 0]], "relaxed_in": "r²SCAN", "starting_structure": "a calculated one from the Alexandria database"}, "values": {"sites": {"Mg1": {"Vzz_1e21_V_per_m2": -0.17, "asymmetry": 0.89, "Vzz_axis": "at right angles to c", "isotope": "25Mg", "quadrupole_coupling_size_MHz": 0.813, "highest_NQR_line_MHz": 0.219}, "Mg2": {"Vzz_1e21_V_per_m2": 0.27, "asymmetry": 0.68, "Vzz_axis": "at right angles to c (along its bonds to Mg and Sn)", "isotope": "25Mg", "quadrupole_coupling_size_MHz": 1.28, "highest_NQR_line_MHz": 0.358}, "Sn": {"Vzz_1e21_V_per_m2": -5.09, "asymmetry": 0.0}}}, "ground_state": {"method": "r²SCAN", "program": "dft", "energy_above_hull_meV_per_atom": 44, "magnetic_order": "none"}, "notes_on_the_results": {"notes": ["At Sn, a coarser mesh of k-points may change the gradient by up to a quarter, or by 0.04 × 10²¹ V/m² where it is small.", "Where the asymmetry is near 1, Vzz's sign and axis say little."]}, "run_times": {"this_property": ["r²SCAN single point with electric field gradients (9 atoms, 2,187 k-points): 14 s on 16 vCPUs (AMD EPYC).", "r²SCAN single point with electric field gradients (9 atoms, 1,029 k-points): 20 s on 4 vCPUs (AMD EPYC).", "Together these used 5.1 vCPU-minutes."]}}